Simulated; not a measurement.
{"material": "amorphous Al₆₅Nb₃₅ oxide", "family": "amorphous high-κ oxides", "design": {"base": "Al", "second": "Nb", "second_percent": 35, "third": null, "third_percent": 0, "fourth": null, "fourth_percent": 0, "nitrogen": 0}, "nominal_atomic_percent": {"Al": 22.81, "Nb": 12.28, "O": 64.91}, "method": "One cell of this glass, which learned potentials quenched from the melt and DFT then relaxed. One cell's values scatter about the glass's. Springs kept the hot anions from pairing. So fast a quench leaves more disorder than a real glass has, and the composition may really crystallise or unmix. VASP then calculated the cells in r²SCAN+rVV10 at one k-point, without spin. A cell counts as relaxed if no force is over 0.15 eV/Å. A learned potential proposes how the ions follow a strain or a field, and directions in which it slides are pinned. That can leave one cell's modulus a fifth too high. The moduli are Voigt's averages, an upper bound. Neighbours are counted within 1.32 times the cation's usual distance to its three nearest anions, and their means are over the cations. The mean bond length averages each kind of bond's median. The formation energy is from the elements' crystals and molecules, whose runs had their own cutoff and k-meshes, with no correction. The electrons' responses are plain r²SCAN's. The spectrum is of independent electrons on a finer mesh, with the empty bands raised by HSE06's shift. Tauc's line is fitted where α is 30,000 to 200,000 per cm, and no gap is given where it ends well below the cells' lowest transitions. The index is at 633 nm, from ε∞ in a finite field, with that spectrum's dispersion.", "check_against_measurements": {"summary": "Against measurements on dense films and bulk glasses of oxides and oxynitrides, this method's mean error, and its root-mean-square error in a change, were: density 1% low and 5% (45 cases); Young's modulus 18% low and 21% (29 cases); index 1% high and 3% (34 cases); dielectric constant κ 3% low and 37% (76 cases); Tauc gap 13% low and 23% (31 cases, and 1 with no value). Over amorphous materials of all sorts, they were 1% high and 2% for 50 bond lengths, and 1% high and 13% for 53 coordination numbers. No formation energy or thermal conductivity was compared.", "properties": {"density": {"bar": "met", "least_change_taken_as_resolved": "12%"}, "Young's modulus": {"bar": "missed, with an error in a change of 21% (23% among films), against a bar of 11% and 64% for predicting no change", "least_change_taken_as_resolved": "26%"}, "refractive index": {"bar": "missed, with an error in a change of 4.1% among films, against a bar of 3.5% and 19% for predicting no change", "least_change_taken_as_resolved": "7%"}, "dielectric constant κ": {"bar": "missed, with an error in a change of 37% (45% among films), against a bar of 15% and 90% for predicting no change", "least_change_taken_as_resolved": "57%"}, "Tauc gap": {"bar": "missed, with an error in a change of 23%, against a bar of 9% and 39% for predicting no change", "least_change_taken_as_resolved": "26%"}, "mean bond length": {"bar": "missed, with an error in a change of 2.7% among films, against a bar of 2% and 22% for predicting no change", "least_change_taken_as_resolved": "4%"}, "mean coordination number": {"bar": "missed, with an error in a change of 13% (15% among films), against a bar of 10% and 69% for predicting no change", "least_change_taken_as_resolved": "17%"}}}, "atoms_in_the_cell": {"Al": 22, "Nb": 12, "O": 63}, "density_g_per_cm3": 3.968, "youngs_modulus_gpa": 127.361, "mean_coordination": 5.0, "mean_bond_length_angstrom": 1.88, "formation_energy_ev_per_atom": -3.052, "static_dielectric_constant": 13.29, "refractive_index": 1.944, "tauc_gap_ev": 4.468, "bulk_modulus_gpa": 96.253, "shear_modulus_gpa": 49.771, "electronic_dielectric_constant": 3.64, "hse06_gap_between_levels_at_gamma_ev": 4.248, "failures": [], "structure_from_the_learned_potential": {"cubic_cell_side_angstrom": 10.456, "positions_angstrom": {"Al": [[6.901, 0.571, 0.969], [5.657, 7.56, 8.228], [7.387, 1.781, 7.355], [6.243, 4.78, 6.544], [6.748, 9.272, 6.213], [1.156, 3.481, 9.735], [10.231, 1.561, 8.328], [0.677, 4.497, 4.925], [2.796, 6.393, 9.308], [8.696, 9.206, 4.023], [3.614, 8.559, 6.88], [7.652, 5.981, 9.178], [6.159, 3.029, 9.781], [0.755, 8.708, 8.905], [0.1, 7.175, 0.502], [1.527, 4.883, 2.315], [2.431, 0.673, 7.925], [5.347, 0.208, 8.786], [6.795, 0.763, 4.261], [0.86, 9.778, 5.888], [9.304, 4.255, 6.958], [8.187, 9.71, 9.065]], "Nb": [[8.633, 3.625, 0.975], [4.299, 10.011, 1.702], [3.789, 3.211, 1.711], [9.65, 7.342, 6.808], [3.047, 3.555, 7.41], [3.389, 5.902, 4.691], [10.187, 1.883, 3.82], [6.796, 4.315, 3.714], [1.161, 0.246, 0.654], [4.44, 6.897, 1.706], [7.442, 7.697, 1.233], [3.309, 0.938, 4.713]], "O": [[3.516, 10.013, 3.363], [9.21, 2.321, 2.1], [6.993, 9.339, 4.454], [9.015, 5.85, 8.02], [2.016, 3.67, 0.921], [5.048, 4.854, 4.992], [2.99, 1.788, 6.513], [6.076, 0.546, 2.507], [0.266, 1.586, 10.073], [0.27, 9.003, 0.473], [0.821, 6.254, 1.664], [5.067, 0.988, 4.917], [3.394, 5.025, 2.491], [5.391, 0.22, 0.064], [8.815, 6.74, 0.221], [7.259, 4.421, 9.961], [8.211, 4.714, 2.457], [6.61, 9.488, 8.262], [7.998, 7.982, 6.493], [2.257, 4.258, 5.861], [2.649, 9.691, 5.834], [7.63, 3.513, 7.109], [1.846, 10.019, 9.247], [2.323, 2.29, 8.791], [9.437, 8.594, 8.581], [0.904, 8.295, 7.13], [0.684, 0.515, 7.268], [3.887, 6.033, 0.178], [4.03, 7.24, 3.547], [0.991, 0.806, 4.718], [3.967, 10.2, 7.898], [3.354, 8.477, 1.137], [10.167, 5.613, 5.958], [4.812, 3.966, 7.435], [6.288, 6.28, 1.956], [7.897, 9.691, 0.366], [7.13, 2.617, 4.215], [1.597, 5.759, 4.035], [6.014, 1.821, 8.464], [6.627, 7.371, 9.773], [7.334, 2.153, 0.376], [3.85, 7.545, 8.453], [10.111, 4.178, 0.084], [9.917, 3.142, 5.396], [3.098, 6.97, 6.09], [0.703, 3.603, 3.327], [8.768, 0.563, 3.909], [3.222, 2.239, 3.314], [7.183, 0.592, 6.138], [3.004, 0.82, 0.982], [8.594, 8.203, 2.575], [4.583, 3.039, 0.036], [2.246, 4.762, 8.76], [1.2, 7.113, 9.527], [7.431, 5.213, 5.227], [10.009, 8.783, 5.136], [10.362, 3.289, 8.077], [5.474, 3.662, 2.415], [5.332, 8.295, 6.55], [8.599, 0.914, 8.404], [6.388, 6.001, 7.798], [0.612, 0.772, 2.284], [5.701, 8.552, 1.626]]}}, "structure_relaxed_by_dft": {"cubic_cell_side_angstrom": 10.437, "positions_angstrom": {"Al": [[6.905, 0.579, 0.974], [5.649, 7.555, 8.212], [7.378, 1.776, 7.334], [6.225, 4.771, 6.529], [6.739, 9.248, 6.195], [1.14, 3.487, 9.706], [10.212, 1.562, 8.315], [0.667, 4.479, 4.911], [2.788, 6.382, 9.292], [8.683, 9.177, 4.011], [3.602, 8.538, 6.865], [7.641, 5.979, 9.156], [6.14, 3.037, 9.731], [0.759, 8.699, 8.9], [0.087, 7.176, 0.509], [1.518, 4.883, 2.31], [2.435, 0.68, 7.915], [5.339, 0.201, 8.771], [6.792, 0.763, 4.256], [0.86, 9.766, 5.871], [9.291, 4.251, 6.944], [8.175, 9.694, 9.054]], "Nb": [[8.604, 3.622, 0.959], [4.311, 9.987, 1.701], [3.768, 3.186, 1.687], [9.642, 7.332, 6.796], [3.043, 3.553, 7.394], [3.374, 5.884, 4.682], [10.159, 1.881, 3.796], [6.778, 4.314, 3.689], [1.172, 0.256, 0.653], [4.415, 6.859, 1.713], [7.422, 7.667, 1.234], [3.303, 0.93, 4.703]], "O": [[3.51, 9.983, 3.358], [9.16, 2.3, 2.095], [6.979, 9.305, 4.435], [9.011, 5.832, 8.007], [2.007, 3.678, 0.914], [5.027, 4.833, 4.999], [2.999, 1.789, 6.513], [6.074, 0.542, 2.508], [0.262, 1.591, 10.06], [0.265, 9.0, 0.469], [0.821, 6.263, 1.669], [5.065, 0.978, 4.915], [3.38, 5.015, 2.488], [5.39, 0.217, 0.068], [8.797, 6.721, 0.2], [7.237, 4.427, 9.942], [8.209, 4.719, 2.438], [6.601, 9.461, 8.25], [7.982, 7.963, 6.486], [2.246, 4.237, 5.84], [2.646, 9.669, 5.823], [7.617, 3.507, 7.102], [1.853, 10.009, 9.244], [2.322, 2.296, 8.779], [9.424, 8.581, 8.565], [0.918, 8.28, 7.127], [0.688, 0.51, 7.265], [3.879, 6.002, 0.17], [4.02, 7.236, 3.545], [0.991, 0.797, 4.71], [3.955, 10.176, 7.894], [3.347, 8.455, 1.139], [10.142, 5.604, 5.938], [4.814, 3.96, 7.456], [6.267, 6.25, 1.98], [7.887, 9.675, 0.368], [7.129, 2.611, 4.196], [1.584, 5.751, 4.029], [6.003, 1.803, 8.435], [6.607, 7.362, 9.767], [7.307, 2.157, 0.352], [3.84, 7.531, 8.44], [10.09, 4.183, 0.085], [9.895, 3.132, 5.392], [3.097, 6.945, 6.09], [0.695, 3.594, 3.306], [8.752, 0.543, 3.9], [3.199, 2.234, 3.319], [7.189, 0.582, 6.122], [3.014, 0.847, 0.99], [8.597, 8.181, 2.558], [4.572, 3.04, 0.022], [2.225, 4.763, 8.732], [1.196, 7.103, 9.52], [7.412, 5.2, 5.209], [9.995, 8.76, 5.132], [10.355, 3.289, 8.065], [5.445, 3.643, 2.424], [5.318, 8.288, 6.535], [8.584, 0.91, 8.39], [6.383, 6.002, 7.778], [0.617, 0.797, 2.282], [5.694, 8.522, 1.618]]}}, "run_times": ["melt and quench on the learned potential PET-MAD-S 1.6 (with VASP's single points, to correct its pressure), 6 runs (97 to 102 atoms): 9,201 to 10,326 s each on 4 vCPUs (AMD EPYC).", "r²SCAN+rVV10 relaxation in VASP, 6 runs (97 to 102 atoms): 191 to 904 s each on 16 vCPUs (AMD EPYC, Intel Xeon).", "r²SCAN response to a field in VASP, 4 runs (97 to 102 atoms): 787 to 2,163 s each on 16 vCPUs (AMD EPYC, Intel Xeon).", "r²SCAN+rVV10 force constants in VASP, 4 runs (97 to 102 atoms): 379 to 895 s each on 16 vCPUs (AMD EPYC, Intel Xeon).", "r²SCAN+rVV10 elastic constants in VASP, 6 runs (97 to 102 atoms): 546 to 1,230 s each on 16 vCPUs (AMD EPYC, Intel Xeon).", "HSE06 levels in VASP, 4 runs (97 to 102 atoms): 145 to 209 s each on 16 vCPUs (AMD EPYC, Intel Xeon).", "r²SCAN optical spectrum in VASP, 4 runs (97 to 102 atoms): 487 to 768 s each on 16 vCPUs (AMD EPYC)."]}